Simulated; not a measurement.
{"series": "V on Mo in 2H-MoSe₂", "what_changes": "the dopant's concentration, and with it the shape of its ordered array", "about": "These values are gathered from the members' own records, and the series may have further members that aren't given here. A pair of members is compared in the methods that have both. The methods disagree on it if two put it in opposite orders, each by more than any stated margin, and it's otherwise too close to tell if one is within that margin. Signs are counted likewise. A percentage is null where the mean size is within the margin. Agreement between methods doesn't show that they're right.", "quantities": [{"quantity": "free electrons for each dopant, with holes negative", "methods_and_checks": ["Plane-wave PAW calculations in VASP 6.6.1 (our patched build) of ordered supercells with the undoped lattice, on r²SCAN's structures (with rVV10 in a layered host), with no spin–orbit coupling. Our own script unfolds their bands onto the host's."], "members": [{"member": "2% of the Mo sites (3.2×10²⁰ cm⁻³)", "r²SCAN": -1.0, "TASK": -1.0, "LAK": -1.0}, {"member": "3.12% of the Mo sites (5.0×10²⁰ cm⁻³)", "note": "In TASK it mixes so much with the band that its mass is rough.", "r²SCAN": -1.0, "TASK": -1.0, "LAK": -1.0}, {"member": "4.17% of the Mo sites (6.7×10²⁰ cm⁻³)", "HSE06": -1.0, "r²SCAN": -1.0, "TASK": -1.0, "LAK": -1.0}, {"member": "12.5% of the Mo sites (2.0×10²¹ cm⁻³)", "note": "In HSE06 and TASK it has a moment. In HSE06 its carriers are neither clearly free nor clearly bound. In HSE06 a band edge isn't well defined.", "r²SCAN": -1.0, "TASK": -1.0, "LAK": -1.0}], "agreement": {"margin": 0.15, "all methods": {"on_each_member's_sign": {"agree": 4, "disagree": 0}, "on_each_pair's_order": {"agree": 0, "disagree": 0, "too_close_to_tell": 6}}, "TASK against r²SCAN": {"on_each_member's_sign": {"agree": 4, "disagree": 0}, "on_each_pair's_order": {"agree": 0, "disagree": 0, "too_close_to_tell": 6}, "mean_difference": 0.0, "mean_absolute_difference_as_percent_of_the_mean_size": 0.0, "mean_absolute_difference_in_changes_between_members_as_percent_of_their_mean_size": null}, "LAK against r²SCAN": {"on_each_member's_sign": {"agree": 4, "disagree": 0}, "on_each_pair's_order": {"agree": 0, "disagree": 0, "too_close_to_tell": 6}, "mean_difference": 0.0, "mean_absolute_difference_as_percent_of_the_mean_size": 0.0, "mean_absolute_difference_in_changes_between_members_as_percent_of_their_mean_size": null}}}, {"quantity": "the change in the gap between the host's band edges, at the undoped lattice, in eV", "methods_and_checks": ["Plane-wave PAW calculations in VASP 6.6.1 (our patched build) of ordered supercells with the undoped lattice, on r²SCAN's structures (with rVV10 in a layered host), with no spin–orbit coupling. Our own script unfolds their bands onto the host's. None of these functionals has the carriers' dynamical screening, which narrows a real doped crystal's gap, and only the hybrid has part of their exchange. The gap's narrowing by carriers missed our check: for Si in β-Ga₂O₃ and Zn in GaAs, HSE06 gave only about 12% of that inferred from measurements, and the meta-GGAs about 5%. For 11 isovalent dopants in tetrahedral hosts and In₂O₃, HSE06's change of gap, with the lattice free, always had the measured sign, and a median error of 0.02 eV, or 18% (15 to 34% in the meta-GGAs). It missed our check on the differences between one host's dopants. The array's shape matters. For 147 dopants in two shapes of cell, scaled to one concentration, r²SCAN's change of gap differed by a median of 0.012 eV (28% of it), and for one in ten by over 0.04 eV, or more than its own size. The edges are the host's own, at Γ and at 0.54 of the way from Γ to K, and each is the mean of any states that the dopant splits, at one k-point of the cell. Its own states, a split-off one or another valley may lie further into the gap."], "members": [{"member": "2% of the Mo sites (3.2×10²⁰ cm⁻³)", "r²SCAN": -0.026, "TASK": -0.035, "LAK": -0.03}, {"member": "3.12% of the Mo sites (5.0×10²⁰ cm⁻³)", "note": "In TASK it mixes so much with the band that its mass is rough.", "r²SCAN": -0.033, "TASK": -0.046, "LAK": -0.04}, {"member": "4.17% of the Mo sites (6.7×10²⁰ cm⁻³)", "HSE06": -0.072, "r²SCAN": -0.038, "TASK": -0.052, "LAK": -0.045}, {"member": "12.5% of the Mo sites (2.0×10²¹ cm⁻³)", "note": "In HSE06 and TASK it has a moment. In HSE06 its carriers are neither clearly free nor clearly bound. In HSE06 a band edge isn't well defined.", "r²SCAN": -0.115, "TASK": -0.152, "LAK": -0.131}], "agreement": {"margin": 0.01, "all methods": {"on_each_member's_sign": {"agree": 4, "disagree": 0}, "on_each_pair's_order": {"agree": 4, "disagree": 0, "too_close_to_tell": 2}}, "TASK against r²SCAN": {"on_each_member's_sign": {"agree": 4, "disagree": 0}, "on_each_pair's_order": {"agree": 4, "disagree": 0, "too_close_to_tell": 2}, "mean_difference": -0.0182, "mean_absolute_difference_as_percent_of_the_mean_size": 34.4, "mean_absolute_difference_in_changes_between_members_as_percent_of_their_mean_size": 31.2}, "LAK against r²SCAN": {"on_each_member's_sign": {"agree": 4, "disagree": 0}, "on_each_pair's_order": {"agree": 4, "disagree": 0, "too_close_to_tell": 2}, "mean_difference": -0.0085, "mean_absolute_difference_as_percent_of_the_mean_size": 16.0, "mean_absolute_difference_in_changes_between_members_as_percent_of_their_mean_size": 13.2}}}, {"quantity": "the change in the gap once the lattice is free, in eV", "methods_and_checks": ["Plane-wave PAW calculations in VASP 6.6.1 (our patched build) of ordered supercells with the undoped lattice, on r²SCAN's structures (with rVV10 in a layered host), with no spin–orbit coupling. Our own script unfolds their bands onto the host's. None of these functionals has the carriers' dynamical screening, which narrows a real doped crystal's gap, and only the hybrid has part of their exchange. The gap's narrowing by carriers missed our check: for Si in β-Ga₂O₃ and Zn in GaAs, HSE06 gave only about 12% of that inferred from measurements, and the meta-GGAs about 5%. For 11 isovalent dopants in tetrahedral hosts and In₂O₃, HSE06's change of gap, with the lattice free, always had the measured sign, and a median error of 0.02 eV, or 18% (15 to 34% in the meta-GGAs). It missed our check on the differences between one host's dopants. The array's shape matters. For 147 dopants in two shapes of cell, scaled to one concentration, r²SCAN's change of gap differed by a median of 0.012 eV (28% of it), and for one in ten by over 0.04 eV, or more than its own size. The edges are the host's own, at Γ and at 0.54 of the way from Γ to K, and each is the mean of any states that the dopant splits, at one k-point of the cell. Its own states, a split-off one or another valley may lie further into the gap. To that is added the undoped host's change of gap, in r²SCAN+rVV10, under the strain that would free the doped cell."], "members": [{"member": "2% of the Mo sites (3.2×10²⁰ cm⁻³)", "r²SCAN": -0.049, "TASK": -0.058, "LAK": -0.053}, {"member": "3.12% of the Mo sites (5.0×10²⁰ cm⁻³)", "note": "In TASK it mixes so much with the band that its mass is rough.", "r²SCAN": -0.067, "TASK": -0.08, "LAK": -0.073}, {"member": "4.17% of the Mo sites (6.7×10²⁰ cm⁻³)", "HSE06": -0.113, "r²SCAN": -0.079, "TASK": -0.093, "LAK": -0.086}, {"member": "12.5% of the Mo sites (2.0×10²¹ cm⁻³)", "note": "In HSE06 and TASK it has a moment. In HSE06 its carriers are neither clearly free nor clearly bound. In HSE06 a band edge isn't well defined.", "r²SCAN": -0.173, "TASK": -0.21, "LAK": -0.188}], "agreement": {"margin": 0.01, "all methods": {"on_each_member's_sign": {"agree": 4, "disagree": 0}, "on_each_pair's_order": {"agree": 6, "disagree": 0}}, "TASK against r²SCAN": {"on_each_member's_sign": {"agree": 4, "disagree": 0}, "on_each_pair's_order": {"agree": 6, "disagree": 0}, "mean_difference": -0.0183, "mean_absolute_difference_as_percent_of_the_mean_size": 19.8, "mean_absolute_difference_in_changes_between_members_as_percent_of_their_mean_size": 22.1}, "LAK against r²SCAN": {"on_each_member's_sign": {"agree": 4, "disagree": 0}, "on_each_pair's_order": {"agree": 6, "disagree": 0}, "mean_difference": -0.008, "mean_absolute_difference_as_percent_of_the_mean_size": 8.7, "mean_absolute_difference_in_changes_between_members_as_percent_of_their_mean_size": 8.9}}}, {"quantity": "the Fermi level's depth into the valence band, in eV", "methods_and_checks": ["Plane-wave PAW calculations in VASP 6.6.1 (our patched build) of ordered supercells with the undoped lattice, on r²SCAN's structures (with rVV10 in a layered host), with no spin–orbit coupling. Our own script unfolds their bands onto the host's. The rise of the absorption edge, or of the Fermi level over the valence edge, missed our check: for 10 donors in oxides and GaN, HSE06's was always above the measured one, by a median of 0.24 eV, or 82%, and the meta-GGAs' by 0.23 to 0.29 eV. It had the right order in 39 of the 41 pairs of one lab's samples that differ by over 0.05 eV. Between two shapes of cell, for 120 donors and acceptors in r²SCAN, the dopant's effect on the Fermi level differed by a median of 0.006 eV (2% of its depth), and for one in ten by over 0.04 eV (9%). Its effect on the mass differed by under 4% of the mass for nine in ten. "], "members": [{"member": "2% of the Mo sites (3.2×10²⁰ cm⁻³)", "r²SCAN": 0.154, "TASK": 0.158, "LAK": 0.155}, {"member": "3.12% of the Mo sites (5.0×10²⁰ cm⁻³)", "note": "In TASK it mixes so much with the band that its mass is rough.", "r²SCAN": 0.202, "TASK": 0.208, "LAK": 0.204}, {"member": "4.17% of the Mo sites (6.7×10²⁰ cm⁻³)", "HSE06": 0.274, "r²SCAN": 0.24, "TASK": 0.25, "LAK": 0.245}, {"member": "12.5% of the Mo sites (2.0×10²¹ cm⁻³)", "note": "In HSE06 and TASK it has a moment. In HSE06 its carriers are neither clearly free nor clearly bound. In HSE06 a band edge isn't well defined."}], "agreement": {"margin": 0.03, "all methods": {"on_each_member's_sign": {"agree": 3, "disagree": 0}, "on_each_pair's_order": {"agree": 3, "disagree": 0}}, "TASK against r²SCAN": {"on_each_member's_sign": {"agree": 3, "disagree": 0}, "on_each_pair's_order": {"agree": 3, "disagree": 0}, "mean_difference": 0.00667, "mean_absolute_difference_as_percent_of_the_mean_size": 3.4, "mean_absolute_difference_in_changes_between_members_as_percent_of_their_mean_size": 7.0}, "LAK against r²SCAN": {"on_each_member's_sign": {"agree": 3, "disagree": 0}, "on_each_pair's_order": {"agree": 3, "disagree": 0}, "mean_difference": 0.00267, "mean_absolute_difference_as_percent_of_the_mean_size": 1.3, "mean_absolute_difference_in_changes_between_members_as_percent_of_their_mean_size": 4.7}}}, {"quantity": "the holes' optical mass, in free electron masses", "methods_and_checks": ["Plane-wave PAW calculations in VASP 6.6.1 (our patched build) of ordered supercells with the undoped lattice, on r²SCAN's structures (with rVV10 in a layered host), with no spin–orbit coupling. Our own script unfolds their bands onto the host's. The masses missed our check against measured plasma energies: for 10 pairs of host and dopant, HSE06's median error was 32%, and the meta-GGAs' 19 to 34%. In HSE06, Mo in In₂O₃ got no mass, and counts as a miss. P in Ge was within 1%, Sn in In₂O₃ about 10% too light, C in GaAs 45% too heavy, and Nb in SrTiO₃ 65% too light. Two labs' masses for Al in ZnO themselves differ by a factor of 1.8. Between two shapes of cell, for 120 donors and acceptors in r²SCAN, the dopant's effect on the Fermi level differed by a median of 0.006 eV (2% of its depth), and for one in ten by over 0.04 eV (9%). Its effect on the mass differed by under 4% of the mass for nine in ten."], "members": [{"member": "2% of the Mo sites (3.2×10²⁰ cm⁻³)", "r²SCAN": 0.994, "TASK": 0.949, "LAK": 0.985}, {"member": "3.12% of the Mo sites (5.0×10²⁰ cm⁻³)", "note": "In TASK it mixes so much with the band that its mass is rough.", "r²SCAN": 1.01, "TASK": 0.962, "LAK": 1.0}, {"member": "4.17% of the Mo sites (6.7×10²⁰ cm⁻³)", "HSE06": 0.932, "r²SCAN": 1.08, "TASK": 1.04, "LAK": 1.07}, {"member": "12.5% of the Mo sites (2.0×10²¹ cm⁻³)", "note": "In HSE06 and TASK it has a moment. In HSE06 its carriers are neither clearly free nor clearly bound. In HSE06 a band edge isn't well defined.", "r²SCAN": 1.09, "LAK": 1.09}], "agreement": {"margin": 0.09, "all methods": {"on_each_member's_sign": {"agree": 4, "disagree": 0}, "on_each_pair's_order": {"agree": 1, "disagree": 0, "too_close_to_tell": 5}}, "LAK against r²SCAN": {"on_each_member's_sign": {"agree": 4, "disagree": 0}, "on_each_pair's_order": {"agree": 1, "disagree": 0, "too_close_to_tell": 5}, "mean_difference": -0.00725, "mean_absolute_difference_as_percent_of_the_mean_size": 0.7, "mean_absolute_difference_in_changes_between_members_as_percent_of_their_mean_size": null}, "TASK against r²SCAN": {"on_each_member's_sign": {"agree": 3, "disagree": 0}, "on_each_pair's_order": {"agree": 0, "disagree": 0, "too_close_to_tell": 3}, "mean_difference": -0.0443, "mean_absolute_difference_as_percent_of_the_mean_size": 4.3, "mean_absolute_difference_in_changes_between_members_as_percent_of_their_mean_size": null}}}, {"quantity": "the holes' optical mass over that of the undoped host's rigid bands with as many, less one, in %", "methods_and_checks": ["Plane-wave PAW calculations in VASP 6.6.1 (our patched build) of ordered supercells with the undoped lattice, on r²SCAN's structures (with rVV10 in a layered host), with no spin–orbit coupling. Our own script unfolds their bands onto the host's. Between two shapes of cell, for 120 donors and acceptors in r²SCAN, the dopant's effect on the Fermi level differed by a median of 0.006 eV (2% of its depth), and for one in ten by over 0.04 eV (9%). Its effect on the mass differed by under 4% of the mass for nine in ten."], "members": [{"member": "2% of the Mo sites (3.2×10²⁰ cm⁻³)", "r²SCAN": 5.0, "TASK": 6.0, "LAK": 5.0}, {"member": "3.12% of the Mo sites (5.0×10²⁰ cm⁻³)", "note": "In TASK it mixes so much with the band that its mass is rough.", "r²SCAN": 5.0, "TASK": 6.0, "LAK": 6.0}, {"member": "4.17% of the Mo sites (6.7×10²⁰ cm⁻³)", "HSE06": 5.0, "r²SCAN": 10.0, "TASK": 12.0, "LAK": 10.0}, {"member": "12.5% of the Mo sites (2.0×10²¹ cm⁻³)", "note": "In HSE06 and TASK it has a moment. In HSE06 its carriers are neither clearly free nor clearly bound. In HSE06 a band edge isn't well defined.", "r²SCAN": 5.0, "LAK": 4.0}], "agreement": {"margin": 8.0, "all methods": {"on_each_member's_sign": {"agree": 0, "disagree": 0, "too_close_to_tell": 4}, "on_each_pair's_order": {"agree": 0, "disagree": 0, "too_close_to_tell": 6}}, "LAK against r²SCAN": {"on_each_member's_sign": {"agree": 1, "disagree": 0, "too_close_to_tell": 3}, "on_each_pair's_order": {"agree": 0, "disagree": 0, "too_close_to_tell": 6}, "mean_difference": 0.0, "mean_absolute_difference_as_percent_of_the_mean_size": null, "mean_absolute_difference_in_changes_between_members_as_percent_of_their_mean_size": null}, "TASK against r²SCAN": {"on_each_member's_sign": {"agree": 1, "disagree": 0, "too_close_to_tell": 2}, "on_each_pair's_order": {"agree": 0, "disagree": 0, "too_close_to_tell": 3}, "mean_difference": 1.33, "mean_absolute_difference_as_percent_of_the_mean_size": null, "mean_absolute_difference_in_changes_between_members_as_percent_of_their_mean_size": null}}}, {"quantity": "the lattice's mean linear strain over the dopants' density, in Å³", "methods_and_checks": [{"for": ["2% of the Mo sites (3.2×10²⁰ cm⁻³)"], "about": "r²SCAN+rVV10 in VASP 6.6.1 (our patched build): the stress of an ordered supercell, relaxed at the undoped lattice, over the host's stiffness. Against measured lattices, for 17 dopants in Si, Ge, diamond, GaAs, GaSb and two oxides, the median error in the strain over the dopants' density was 0.25 Å³, or 9%, with every sign right, which passed our check. In those oxides, Nb's in SrTiO₃ was 1% too large, and Sn's in In₂O₃ 37% too small. It has no layered host."}, {"for": ["3.12% of the Mo sites (5.0×10²⁰ cm⁻³)", "4.17% of the Mo sites (6.7×10²⁰ cm⁻³)", "12.5% of the Mo sites (2.0×10²¹ cm⁻³)"], "about": "r²SCAN+rVV10 in VASP 6.6.1 (our patched build): the stress of an ordered supercell, relaxed at the undoped lattice, over the host's stiffness. Against measured lattices, for 17 dopants in Si, Ge, diamond, GaAs, GaSb and two oxides, the median error in the strain over the dopants' density was 0.25 Å³, or 9%, with every sign right, which passed our check. In those oxides, Nb's in SrTiO₃ was 1% too large, and Sn's in In₂O₃ 37% too small. It has no layered host. "}], "members": [{"member": "2% of the Mo sites (3.2×10²⁰ cm⁻³)", "r²SCAN+rVV10": -2.71}, {"member": "3.12% of the Mo sites (5.0×10²⁰ cm⁻³)", "note": "In TASK it mixes so much with the band that its mass is rough.", "r²SCAN+rVV10": -2.54}, {"member": "4.17% of the Mo sites (6.7×10²⁰ cm⁻³)", "r²SCAN+rVV10": -2.33}, {"member": "12.5% of the Mo sites (2.0×10²¹ cm⁻³)", "note": "In HSE06 and TASK it has a moment. In HSE06 its carriers are neither clearly free nor clearly bound. In HSE06 a band edge isn't well defined.", "r²SCAN+rVV10": -1.13}]}, {"quantity": "the strain across c over the dopants' density, in Å³", "methods_and_checks": [{"for": ["2% of the Mo sites (3.2×10²⁰ cm⁻³)"], "about": "r²SCAN+rVV10 in VASP 6.6.1 (our patched build): the stress of an ordered supercell, relaxed at the undoped lattice, over the host's stiffness. Against measured lattices, for 17 dopants in Si, Ge, diamond, GaAs, GaSb and two oxides, the median error in the strain over the dopants' density was 0.25 Å³, or 9%, with every sign right, which passed our check. In those oxides, Nb's in SrTiO₃ was 1% too large, and Sn's in In₂O₃ 37% too small. It has no layered host."}, {"for": ["3.12% of the Mo sites (5.0×10²⁰ cm⁻³)", "4.17% of the Mo sites (6.7×10²⁰ cm⁻³)", "12.5% of the Mo sites (2.0×10²¹ cm⁻³)"], "about": "r²SCAN+rVV10 in VASP 6.6.1 (our patched build): the stress of an ordered supercell, relaxed at the undoped lattice, over the host's stiffness. Against measured lattices, for 17 dopants in Si, Ge, diamond, GaAs, GaSb and two oxides, the median error in the strain over the dopants' density was 0.25 Å³, or 9%, with every sign right, which passed our check. In those oxides, Nb's in SrTiO₃ was 1% too large, and Sn's in In₂O₃ 37% too small. It has no layered host. "}], "members": [{"member": "2% of the Mo sites (3.2×10²⁰ cm⁻³)", "r²SCAN+rVV10": 2.58}, {"member": "3.12% of the Mo sites (5.0×10²⁰ cm⁻³)", "note": "In TASK it mixes so much with the band that its mass is rough.", "r²SCAN+rVV10": 2.44}, {"member": "4.17% of the Mo sites (6.7×10²⁰ cm⁻³)", "r²SCAN+rVV10": 2.25}, {"member": "12.5% of the Mo sites (2.0×10²¹ cm⁻³)", "note": "In HSE06 and TASK it has a moment. In HSE06 its carriers are neither clearly free nor clearly bound. In HSE06 a band edge isn't well defined.", "r²SCAN+rVV10": 1.0}]}, {"quantity": "the strain along c over the dopants' density, in Å³", "methods_and_checks": [{"for": ["2% of the Mo sites (3.2×10²⁰ cm⁻³)"], "about": "r²SCAN+rVV10 in VASP 6.6.1 (our patched build): the stress of an ordered supercell, relaxed at the undoped lattice, over the host's stiffness. Against measured lattices, for 17 dopants in Si, Ge, diamond, GaAs, GaSb and two oxides, the median error in the strain over the dopants' density was 0.25 Å³, or 9%, with every sign right, which passed our check. In those oxides, Nb's in SrTiO₃ was 1% too large, and Sn's in In₂O₃ 37% too small. It has no layered host."}, {"for": ["3.12% of the Mo sites (5.0×10²⁰ cm⁻³)", "4.17% of the Mo sites (6.7×10²⁰ cm⁻³)", "12.5% of the Mo sites (2.0×10²¹ cm⁻³)"], "about": "r²SCAN+rVV10 in VASP 6.6.1 (our patched build): the stress of an ordered supercell, relaxed at the undoped lattice, over the host's stiffness. Against measured lattices, for 17 dopants in Si, Ge, diamond, GaAs, GaSb and two oxides, the median error in the strain over the dopants' density was 0.25 Å³, or 9%, with every sign right, which passed our check. In those oxides, Nb's in SrTiO₃ was 1% too large, and Sn's in In₂O₃ 37% too small. It has no layered host. "}], "members": [{"member": "2% of the Mo sites (3.2×10²⁰ cm⁻³)", "r²SCAN+rVV10": -13.29}, {"member": "3.12% of the Mo sites (5.0×10²⁰ cm⁻³)", "note": "In TASK it mixes so much with the band that its mass is rough.", "r²SCAN+rVV10": -12.51}, {"member": "4.17% of the Mo sites (6.7×10²⁰ cm⁻³)", "r²SCAN+rVV10": -11.49}, {"member": "12.5% of the Mo sites (2.0×10²¹ cm⁻³)", "note": "In HSE06 and TASK it has a moment. In HSE06 its carriers are neither clearly free nor clearly bound. In HSE06 a band edge isn't well defined.", "r²SCAN+rVV10": -5.38}]}]}